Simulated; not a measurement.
{"series": "Ions by the loss of OH from GaMe₃₋ₙ(OH)ₙ, in the gas", "what_changes": "the number of Me ligands that OH replaces, n", "about": "These values are gathered from the members' own records, and the series may have further members that aren't given here. A pair of members is compared in the methods that have both. The methods disagree on it if two put it in opposite orders, each by more than any stated margin, and it's otherwise too close to tell if one is within that margin. Signs are counted likewise. A percentage is null where the mean size is within the margin. Agreement between methods doesn't show that they're right.", "quantities": [{"quantity": "the threshold at 0 K of dissociative attachment, with the electron on what is lost, in eV", "methods_and_checks": ["A threshold is the least energy that an electron has to bring for the parts at rest, with no barrier or resonance calculated, and a negative one means that the step gives out energy. Single points in PySCF, in a triple-zeta basis with diffuse functions (quadruple zeta for CCSD(T)), on ωB97X-D3(BJ) structures, with a shared spin–orbit shift and, unless the value is vertical, zero-point energy. A member may never have been made. Each ion has the lowest form that any start reached. Other isomers weren't searched for, and may lie lower. Thresholds of attachment aren't checked against measurements."], "members": [{"member": "e⁻ + GaMe2(OH) → GaMe2 + OH⁻", "ωB97M-V": 2.94, "PBE0-D3(BJ)": 2.93, "r²SCAN-D4": 2.92, "B2GP-PLYP-D3(BJ)": 2.95, "CCSD(T)": 2.99}, {"member": "e⁻ + GaMe(OH)2 → GaMe(OH) + OH⁻", "ωB97M-V": 2.74, "PBE0-D3(BJ)": 2.74, "r²SCAN-D4": 2.7, "B2GP-PLYP-D3(BJ)": 2.76, "CCSD(T)": 2.8}, {"member": "e⁻ + Ga(OH)3 → Ga(OH)2 + OH⁻", "ωB97M-V": 2.59, "PBE0-D3(BJ)": 2.59, "r²SCAN-D4": 2.52, "B2GP-PLYP-D3(BJ)": 2.61, "CCSD(T)": 2.68}], "agreement": {"margin": 0.05, "all methods": {"on_each_member's_sign": {"agree": 3, "disagree": 0}, "on_each_pair's_order": {"agree": 3, "disagree": 0}}, "PBE0-D3(BJ) against ωB97M-V": {"on_each_member's_sign": {"agree": 3, "disagree": 0}, "on_each_pair's_order": {"agree": 3, "disagree": 0}, "mean_difference": -0.00333, "mean_absolute_difference_as_percent_of_the_mean_size": 0.1, "mean_absolute_difference_in_changes_between_members_as_percent_of_their_mean_size": 2.9}, "r²SCAN-D4 against ωB97M-V": {"on_each_member's_sign": {"agree": 3, "disagree": 0}, "on_each_pair's_order": {"agree": 3, "disagree": 0}, "mean_difference": -0.0433, "mean_absolute_difference_as_percent_of_the_mean_size": 1.6, "mean_absolute_difference_in_changes_between_members_as_percent_of_their_mean_size": 14.3}, "B2GP-PLYP-D3(BJ) against ωB97M-V": {"on_each_member's_sign": {"agree": 3, "disagree": 0}, "on_each_pair's_order": {"agree": 3, "disagree": 0}, "mean_difference": 0.0167, "mean_absolute_difference_as_percent_of_the_mean_size": 0.6, "mean_absolute_difference_in_changes_between_members_as_percent_of_their_mean_size": 2.9}, "CCSD(T) against ωB97M-V": {"on_each_member's_sign": {"agree": 3, "disagree": 0}, "on_each_pair's_order": {"agree": 3, "disagree": 0}, "mean_difference": 0.0667, "mean_absolute_difference_as_percent_of_the_mean_size": 2.4, "mean_absolute_difference_in_changes_between_members_as_percent_of_their_mean_size": 11.4}}}, {"quantity": "the threshold at 0 K of dissociative ionisation, in eV", "methods_and_checks": ["A threshold is the least energy that an electron has to bring for the parts at rest, with no barrier or resonance calculated, and a negative one means that the step gives out energy. Single points in PySCF, in a triple-zeta basis with diffuse functions (quadruple zeta for CCSD(T)), on ωB97X-D3(BJ) structures, with a shared spin–orbit shift and, unless the value is vertical, zero-point energy. A member may never have been made. Each ion has the lowest form that any start reached. Other isomers weren't searched for, and may lie lower. The check that follows covers only the members that are marked as within it. On 16 measured thresholds of dissociative ionisation (of halomethanes, three hydrides and three carbonyls), ωB97M-V is off by a mean of 0.25 eV (2.1%), which passes the limit of 3% that was set beforehand, as do its trends."], "members": [{"member": "e⁻ + GaMe2(OH) → GaMe2⁺ + OH + 2 e⁻", "ωB97M-V": 10.53, "PBE0-D3(BJ)": 10.42, "r²SCAN-D4": 10.54, "B2GP-PLYP-D3(BJ)": 10.56, "CCSD(T)": 10.72}, {"member": "e⁻ + GaMe(OH)2 → GaMe(OH)⁺ + OH + 2 e⁻", "ωB97M-V": 11.14, "PBE0-D3(BJ)": 11.04, "r²SCAN-D4": 11.15, "B2GP-PLYP-D3(BJ)": 11.17, "CCSD(T)": 11.32}, {"member": "e⁻ + Ga(OH)3 → Ga(OH)2⁺ + OH + 2 e⁻", "ωB97M-V": 12.06, "PBE0-D3(BJ)": 11.97, "r²SCAN-D4": 12.05, "B2GP-PLYP-D3(BJ)": 12.09, "CCSD(T)": 12.22}], "agreement": {"margin": 0.05, "all methods": {"on_each_member's_sign": {"agree": 3, "disagree": 0}, "on_each_pair's_order": {"agree": 3, "disagree": 0}}, "PBE0-D3(BJ) against ωB97M-V": {"on_each_member's_sign": {"agree": 3, "disagree": 0}, "on_each_pair's_order": {"agree": 3, "disagree": 0}, "mean_difference": -0.1, "mean_absolute_difference_as_percent_of_the_mean_size": 0.9, "mean_absolute_difference_in_changes_between_members_as_percent_of_their_mean_size": 1.3}, "r²SCAN-D4 against ωB97M-V": {"on_each_member's_sign": {"agree": 3, "disagree": 0}, "on_each_pair's_order": {"agree": 3, "disagree": 0}, "mean_difference": 0.00333, "mean_absolute_difference_as_percent_of_the_mean_size": 0.1, "mean_absolute_difference_in_changes_between_members_as_percent_of_their_mean_size": 1.3}, "B2GP-PLYP-D3(BJ) against ωB97M-V": {"on_each_member's_sign": {"agree": 3, "disagree": 0}, "on_each_pair's_order": {"agree": 3, "disagree": 0}, "mean_difference": 0.03, "mean_absolute_difference_as_percent_of_the_mean_size": 0.3, "mean_absolute_difference_in_changes_between_members_as_percent_of_their_mean_size": 0.0}, "CCSD(T) against ωB97M-V": {"on_each_member's_sign": {"agree": 3, "disagree": 0}, "on_each_pair's_order": {"agree": 3, "disagree": 0}, "mean_difference": 0.177, "mean_absolute_difference_as_percent_of_the_mean_size": 1.6, "mean_absolute_difference_in_changes_between_members_as_percent_of_their_mean_size": 2.0}}}, {"quantity": "the threshold at 0 K of dissociative attachment, with the electron on what remains, in eV", "methods_and_checks": ["A threshold is the least energy that an electron has to bring for the parts at rest, with no barrier or resonance calculated, and a negative one means that the step gives out energy. Single points in PySCF, in a triple-zeta basis with diffuse functions (quadruple zeta for CCSD(T)), on ωB97X-D3(BJ) structures, with a shared spin–orbit shift and, unless the value is vertical, zero-point energy. A member may never have been made. Each ion has the lowest form that any start reached. Other isomers weren't searched for, and may lie lower. Thresholds of attachment aren't checked against measurements."], "members": [{"member": "e⁻ + GaMe2(OH) → GaMe2⁻ + OH", "ωB97M-V": 3.67, "PBE0-D3(BJ)": 3.63, "r²SCAN-D4": 3.65, "B2GP-PLYP-D3(BJ)": 3.75, "CCSD(T)": 3.71}, {"member": "e⁻ + GaMe(OH)2 → GaMe(OH)⁻ + OH", "ωB97M-V": 3.09, "PBE0-D3(BJ)": 3.07, "r²SCAN-D4": 3.08, "B2GP-PLYP-D3(BJ)": 3.19, "CCSD(T)": 3.18}, {"member": "e⁻ + Ga(OH)3 → Ga(OH)2⁻ + OH", "ωB97M-V": 2.2, "PBE0-D3(BJ)": 2.22, "r²SCAN-D4": 2.2, "B2GP-PLYP-D3(BJ)": 2.33, "CCSD(T)": 2.35}], "agreement": {"margin": 0.05, "all methods": {"on_each_member's_sign": {"agree": 3, "disagree": 0}, "on_each_pair's_order": {"agree": 3, "disagree": 0}}, "PBE0-D3(BJ) against ωB97M-V": {"on_each_member's_sign": {"agree": 3, "disagree": 0}, "on_each_pair's_order": {"agree": 3, "disagree": 0}, "mean_difference": -0.0133, "mean_absolute_difference_as_percent_of_the_mean_size": 0.9, "mean_absolute_difference_in_changes_between_members_as_percent_of_their_mean_size": 4.1}, "r²SCAN-D4 against ωB97M-V": {"on_each_member's_sign": {"agree": 3, "disagree": 0}, "on_each_pair's_order": {"agree": 3, "disagree": 0}, "mean_difference": -0.01, "mean_absolute_difference_as_percent_of_the_mean_size": 0.3, "mean_absolute_difference_in_changes_between_members_as_percent_of_their_mean_size": 1.4}, "B2GP-PLYP-D3(BJ) against ωB97M-V": {"on_each_member's_sign": {"agree": 3, "disagree": 0}, "on_each_pair's_order": {"agree": 3, "disagree": 0}, "mean_difference": 0.103, "mean_absolute_difference_as_percent_of_the_mean_size": 3.5, "mean_absolute_difference_in_changes_between_members_as_percent_of_their_mean_size": 3.4}, "CCSD(T) against ωB97M-V": {"on_each_member's_sign": {"agree": 3, "disagree": 0}, "on_each_pair's_order": {"agree": 3, "disagree": 0}, "mean_difference": 0.0933, "mean_absolute_difference_as_percent_of_the_mean_size": 3.1, "mean_absolute_difference_in_changes_between_members_as_percent_of_their_mean_size": 7.5}}}]}